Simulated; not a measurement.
{"formula": "Sr6P3O2", "space_group": "I4/mmm", "property": "orbital make-up of the electronic states", "method": {"name": "r²SCAN+rVV10, with Löwdin's projections of the states", "program": "our DFT code", "known_error": "In our tests on 61 crystals, our DFT code and VASP agreed within 0.05 eV on a centre and 1 point on a share nine times in ten, but another choice of orbitals often changes a share by 10 to 60% of itself, and typically moves a centre by 0.1 eV, or by 0.3 for an early metal's d and 0.7 for a metal's p."}, "notes": ["Our DFT code projects the states on free atoms' orbitals, made orthogonal by Löwdin's method, and our own script averages over energy, so counts and shares are approximate.", "A shell's centre is the mean energy of the middle 80% of its filled states, over all its element's atoms, and its marks are the means around their 10% and 90% points. Its count includes its share of the bonds, so a formally empty shell has one too.", "What a shell has below the lowest energy that is counted, as in the 2s bands of N, O and F, is left out, so its count can be short.", "Energies are from the Fermi level, and states are counted down to −12 eV. A shell may have gaps between its marks, so its centre is a mean and needn't be a level. Weight in a distant band can pull a mark far out, and the centre too.", "Densities of states are of both spins, and are converged to about 5%, except beside narrow peaks and in dips. Those at the Fermi level are averaged over about 0.1 eV, so beside a steep edge they take in its tail.", "The rest of the states lies in shells that aren't named, such as most elements' outer s, or in no orbital, as between the atoms. Most metals' empty p shells aren't projected on, so their neighbours' counts and shares take in part of that weight.", "The empty d shell of Sr is projected on for the shares, and not for the counts.", "The d shell of Sr is wide enough to take in part of the neighbours' states, so its weight at the Fermi level can be too high."], "structure": {"cell": {"a": 4.835, "c": 24.2}, "sites": [["Sr", "4e", 0, 0, 0.3006], ["Sr", "8g", 0, 0.5, 0.0826], ["P", "2a", 0, 0, 0], ["P", "4e", 0, 0, 0.1728], ["O", "4e", 0, 0, 0.3988]], "relaxed_in": "r²SCAN+rVV10", "starting_structure": "a calculated one from the Alexandria database"}, "values": {"filled_shells": {"P 3p": {"electrons_per_atom": 4.8, "centre_eV": -0.69, "lower_mark_eV": -1.5, "upper_mark_eV": -0.2}, "O 2p": {"electrons_per_atom": 5.4, "centre_eV": -2.26, "lower_mark_eV": -2.8, "upper_mark_eV": -1.5}}, "states_at_the_fermi_level_per_eV_per_atom": 0.51, "mean_states_per_eV_per_atom_in_ranges_from_the_fermi_level": {"−1.5 to 0 eV": 0.97, "−0.3 to 0 eV": 0.89, "0 to 0.3 eV": 0.29, "0 to 1.5 eV": 0.061}, "shares_at_the_fermi_level_percent": {"P 3p": 78, "Sr 4d": 15, "O 2p": 3, "the rest": 4}, "states_at_the_fermi_level_per_eV_per_atom_of_its_element": {"Sr 4d": 0.14, "P 3p": 1.46, "O 2p": 0.092}}, "ground_state": {"method": "r²SCAN+rVV10", "program": "our DFT code", "energy_above_hull_meV_per_atom": 92, "magnetic_order": "none"}, "notes_on_the_results": {"notes": ["Within 1.5 eV of the Fermi level the density of states, per eV and atom and averaged over about 0.1 eV, is highest (1.47) at −0.60 eV. It stays above half of that from −1.28 to −0.08 eV. Within 1.5 eV of the Fermi level it is lowest (0.000) at +1.30 eV."]}, "run_times": {"this_property": ["Our DFT code, r²SCAN+rVV10 single point with density of states, 2 runs (11 atoms, 8×8×8 k-mesh, 14×14×14 k-mesh for the density of states): 42 to 69 s each on 16 vCPUs (Intel Xeon).", "Of these, the runs added for the analysis of the shells (methods run: r²SCAN+rVV10) used 18 vCPU-minutes.", "Of these, the runs added for the analysis of the Fermi level (methods run: r²SCAN+rVV10) used 11 vCPU-minutes.", "A calculation may also rest on runs that weren't added for it."]}}